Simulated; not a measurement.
{"formula": "LiGaTe2", "space_group": "I-42d", "property": "dielectric response", "method": {"name": "r²SCAN perturbation theory for the field, and r²SCAN+rVV10 finite displacements for the vibrations, at 0 K", "program": "dft", "known_error": "In our tests against measurements, in r²SCAN, electronic permittivities of main-group and closed-shell compounds were typically 4% too high (65 crystals), and static ones under 20 were 4% off (85, mostly measured at room temperature)."}, "notes": ["The indices and the reflectance, at normal incidence, hold well below the gap and above the vibrations, and the polarisability is by Clausius and Mossotti's relation. A single permittivity is a mean over directions, and the single index and the reflectance follow from the mean electronic permittivity. The principal indices are listed lowest first, and the birefringence is their spread.", "Tensors have x along a and y in the plane of a and b, and a Born tensor is that of the atom at its site's listed position, with a row for each direction of the field.", "The listed frequencies are harmonic, at Γ and transverse, with each degenerate set given once. Stability away from Γ wasn't calculated.", "The static permittivity is for a cell that keeps its shape, so it leaves out any part from a piezoelectric strain.", "The values leave out spin–orbit coupling.", "The remaining notes are on the crystal's structure and ground state.", "The gap in r²SCAN+rVV10 is typically 20 to 30% too narrow, by our tests.", "With spin–orbit coupling a gap in r²SCAN+rVV10 is usually too narrow, so it needn't be nearer the real one than the gap without."], "structure": {"cell": {"a": 6.335, "c": 11.754}, "sites": [["Li", "4a", 0, 0, 0], ["Ga", "4b", 0, 0, 0.5], ["Te", "8d", 0.2654, 0.25, 0.125]], "relaxed_in": "r²SCAN+rVV10", "starting_structure": "a calculated one from the Materials Project"}, "values": {"static_permittivity": 9.0, "electronic_permittivity": 6.66, "ionic_permittivity": 2.34, "refractive_index": 2.58, "principal_refractive_indices": [2.547, 2.547, 2.648], "birefringence": 0.101, "reflectance_below_the_gap": 0.195, "electronic_polarisability_Å3_per_formula_unit": 18.4, "static_permittivity_tensor": [[8.66, 0, 0], [0, 8.66, 0], [0, 0, 9.67]], "electronic_permittivity_tensor": [[6.49, 0, 0], [0, 6.49, 0], [0, 0, 7.01]], "born_charges_e": [{"site": "Li", "mean": 0.98, "tensor": [[1.09, 0.19, 0], [-0.19, 1.09, 0], [0, 0, 0.76]]}, {"site": "Ga", "mean": 2.51, "tensor": [[2.4, -0.64, 0], [0.64, 2.4, 0], [0, 0, 2.74]]}, {"site": "Te", "mean": -1.75, "tensor": [[-1.57, 0, 0], [0, -1.92, 0.32], [0, 0.32, -1.75]]}], "infrared_active_frequencies_cm-1": [49, 76, 77, 194, 200, 210, 308, 321, 324], "permittivity_that_each_adds": [0.05, 0.28, 0.12, 0.45, 0.44, 0.32, 0.16, 0.03, 0.49], "other_optical_frequencies_cm-1": [87, 96, 120, 143, 202, 323], "highest_polar_longitudinal_frequency_cm-1": 345}, "measured": ["Measured: highest zone-centre phonon 340 cm⁻¹ (Raman and infrared spectra)."], "ground_state": {"method": "r²SCAN+rVV10", "program": "dft", "energy_above_hull_meV_per_atom": 0, "magnetic_order": "none"}, "notes_on_the_results": {"notes": ["Of the 2.34 that the ions add to the mean permittivity, 0.49 comes from the vibration at 324 cm⁻¹ (kinetic energy 96% Li), 0.45 from that at 194 cm⁻¹ (57% Ga and 43% Te) and 0.44 from that at 200 cm⁻¹ (62% Ga and 38% Te). The lowest vibration that adds 0.1 or more is at 76 cm⁻¹ (74% Te and 22% Ga), and adds 0.28. The polar vibrations' mean frequency, weighted by what each adds and taken over inverse squares, is 147 cm⁻¹. That leaves out those under 76 cm⁻¹, which together add only 0.05.", "The lowest optical vibration's kinetic energy is 88% Te, and the highest one's 96% Li."]}, "run_times": {"this_property": ["r²SCAN+rVV10 finite-difference Γ-point phonons with their ground state (8 atoms, 75 k-points): 34 s on 16 vCPUs (AMD EPYC).", "r²SCAN DFPT permittivity and Born charges with their ground state (8 atoms, 75 k-points, further k-points of its own for the field's response): 29 s on 4 vCPUs (Intel Xeon 6975P-C).", "Together these used 11 vCPU-minutes."]}}